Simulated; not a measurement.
{"formula": "Au6InAl3", "space_group": "P2_1/m", "property": "orbital make-up of the electronic states", "method": {"name": "r²SCAN, with Löwdin's projections of the states", "program": "our DFT code", "known_error": "In our tests on 61 crystals, our DFT code and VASP agreed within 0.05 eV on a centre and 1 point on a share nine times in ten, but another choice of orbitals often changes a share by 10 to 60% of itself, and typically moves a centre by 0.1 eV, or by 0.3 for an early metal's d and 0.7 for a metal's p."}, "notes": ["Our DFT code projects the states on free atoms' orbitals, made orthogonal by Löwdin's method, and our own script averages over energy, so counts and shares are approximate.", "A shell's centre is the mean energy of the middle 80% of its filled states, over all its element's atoms, and its marks are the means around their 10% and 90% points. Its count includes its share of the bonds, so a formally empty shell has one too.", "Energies are from the Fermi level, and states are counted down to −12 eV, or −17 for In 5s, In 5p and Al 3p. A shell may have gaps between its marks, so its centre is a mean and needn't be a level. Weight in a distant band can pull a mark far out, and the centre too.", "Densities of states are of both spins, and are converged to about 5%, except beside narrow peaks and in dips. Those at the Fermi level are averaged over about 0.1 eV, so beside a steep edge they take in its tail.", "The rest of the states lies in shells that aren't named, such as most elements' outer s, or in no orbital, as between the atoms. Most metals' empty p shells aren't projected on, so their neighbours' counts and shares take in part of that weight.", "These states are calculated without spin–orbit coupling, which would split Au 5d and In 5p."], "values": {"filled_shells": {"Au 5d": {"electrons_per_atom": 9.6, "centre_eV": -5.23, "lower_mark_eV": -6.8, "upper_mark_eV": -3.6}, "In 5s": {"electrons_per_atom": 1.3, "centre_eV": -5.57, "lower_mark_eV": -9.0, "upper_mark_eV": -0.9}, "In 5p": {"electrons_per_atom": 2.1, "centre_eV": -4.08, "lower_mark_eV": -8.1, "upper_mark_eV": -0.7}, "Al 3p": {"electrons_per_atom": 2.3, "centre_eV": -4.28, "lower_mark_eV": -7.9, "upper_mark_eV": -0.7}}, "states_at_the_fermi_level_per_eV_per_atom": 0.27, "mean_states_per_eV_per_atom_in_ranges_from_the_fermi_level": {"−1.5 to 0 eV": 0.3, "−0.3 to 0 eV": 0.3, "0 to 0.3 eV": 0.27, "0 to 1.5 eV": 0.29}, "shares_at_the_fermi_level_percent": {"Al 3p": 35, "Au 5d": 16, "In 5p": 11, "In 5s": 5, "the rest": 33}, "states_at_the_fermi_level_per_eV_per_atom_of_its_element": {"Au 5d": 0.07, "In 5s": 0.14, "In 5p": 0.3, "Al 3p": 0.32}}, "structure": {"cell": {"a": 9.022, "b": 3.7, "c": 11.318, "beta": 102.08}, "sites": [["Au", "2e", 0.0562, 0.25, 0.4147], ["Au", "2e", 0.1008, 0.25, 0.9582], ["Au", "2e", 0.3855, 0.25, 0.5104], ["Au", "2e", 0.655, 0.25, 0.9146], ["Au", "2e", 0.7605, 0.25, 0.697], ["Au", "2e", 0.7836, 0.25, 0.2137], ["In", "2e", 0.4887, 0.25, 0.2735], ["Al", "2e", 0.0705, 0.25, 0.1834], ["Al", "2e", 0.3786, 0.25, 0.9245], ["Al", "2e", 0.7869, 0.25, 0.4414]], "relaxed_in": "r²SCAN", "starting_structure": "a calculated one from the Alexandria database"}, "ground_state": {"method": "r²SCAN", "program": "our DFT code", "energy_above_hull_meV_per_atom": 61, "magnetic_order": "none"}, "notes_on_the_results": {"notes": ["Within 1.5 eV of the Fermi level the density of states, per eV and atom and averaged over about 0.1 eV, is highest (0.35) at the lower end of that range. Within 1.5 eV of the Fermi level it is lowest (0.26) at +0.10 eV."]}, "run_times": {"this_property": ["Our DFT code, r²SCAN single point with density of states (20 atoms, 160 k-points, 864-point k-mesh for the density of states): 4.1 min on 16 vCPUs (Intel Xeon)."]}}